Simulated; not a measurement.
{"formula": "BaIn2Se4", "space_group": "Fddd", "property": "point defect", "of": {"defect": "Fe on In's site", "site": ["In", "32h", 0.0868, 0.3043, 0.2498]}, "method": {"name": "HSE06 supercell at one k-point, with the atoms held where r²SCAN+rVV10 left them after a search in PBEsol, and corrected for its size", "program": "VASP 6.6.1, with our DFT code for the band gap and the permittivities, and pydefect 0.10.1 for the correction", "known_error": "Twelve levels of V to Ni in five semiconductors, none an oxide or halide, lay 0.2 eV too near the valence band on average and up to 0.75."}, "notes": ["Charges from +3 to −3 were calculated, in a supercell of 56 atoms whose images lie 13.2 Å apart. There, at one mean-value k-point, away from Γ, VASP relaxed 39 defect structures with PBEsol, and then, with r²SCAN+rVV10, the best at each charge that the defect held. A relaxation stops, often at its first step in the second functional, once it is predicted to gain under 4 meV more in the first or 8 meV in the second, and that gain is counted. One that runs out of steps may have up to 50 meV left. The size correction (after Kumagai and Oba) uses a static permittivity of 8.0 to 10.6 by axis. Of two sites it is on the one that is lowest at a charge of −1, by 0.06 eV in PBEsol. Its other charges were started only there, and on another site its levels may differ.", "VASP then ran HSE06 on five of the defect's structures and on the perfect cell, with the atoms held. Those are the states that were stable in r²SCAN or might become so, with any other spin that lay lowest in PBEsol but that neither of the two could hold, and the hybrid hasn't tested any other charge. The valence-band top is the perfect cell's highest level, moved by r²SCAN's step from its k-point to the true top, and the gap of 2.7 eV is HSE06's by our DFT code.", "Where Fe has a partly filled d or f shell, its levels are less sure, since its structures and spins come from semilocal functionals, and a hybrid too can misplace such a shell.", "Only the nearest neighbours are listed, so longer bonds may be left out.", "The remaining notes are on the crystal's structure and ground state.", "The gap in r²SCAN+rVV10 is typically 20 to 30% too narrow, by our tests."], "caution": "Some of these results are doubtful; see the notes after them.", "structure": {"origin_choice": 2, "cell": {"a": 13.639, "b": 22.529, "c": 22.768}, "sites": [["Ba", "8a", 0.125, 0.125, 0.125], ["Ba", "8b", 0.125, 0.125, 0.625], ["Ba", "16g", 0.125, 0.125, 0.3726], ["In", "32h", 0.0868, 0.3043, 0.2498], ["In", "32h", 0.1245, 0.2613, 0.7507], ["Se", "32h", 0.001, 0.25, 0.3372], ["Se", "32h", 0.0014, 0.2504, 0.6633], ["Se", "32h", 0.0043, 0.0927, 0.2488], ["Se", "32h", 0.0166, 0.0853, 0.7512]], "relaxed_in": "r²SCAN+rVV10", "starting_structure": "a calculated one from the Materials Project"}, "values": {"host_band_gap_eV": 2.67, "stable_charges": [0, -1], "transition_levels": [{"charges": "0/-1", "above_valence_band_eV": 1.49, "below_conduction_band_eV": 1.19}]}, "ground_state": {"method": "r²SCAN+rVV10", "program": "our DFT code", "energy_above_hull_meV_per_atom": 0, "magnetic_order": "none"}, "notes_on_the_results": {"notes": ["As the Fermi level rises through the gap, the defect's charge goes from 0 to −1. (0/−1) lies 1.49 eV above the valence-band top and 1.19 eV below the conduction-band bottom. No positive state was found to be stable in the gap (though the crossing (+1/0) lies only 0.10 eV inside the valence band).", "Counting from the valence-band top, the study from r²SCAN+rVV10's energies, in the same gap, has (+1/0) at 0.18 eV; (0/−1) at 1.80 eV.", "At a charge of −1, with four unpaired electrons and 96% of the atoms' spin on one Fe, it has 4 Se at 2.43 to 2.47 Å, where In had 4 Se at 2.55 to 2.63 Å. At a charge of 0, with five unpaired electrons and 86% of the atoms' spin on one Fe, it has 4 Se at 2.39 to 2.42 Å, where In had 4 Se at 2.55 to 2.63 Å.", "In HSE06 some of the charge is in a band at a charge of −2, so that state is left out.", "HSE06 often makes so wide a gap too narrow, by a few tenths of an eV or, in the widest, by over 2 eV, so levels may lie further from one edge or both than is given, and one just inside the true gap may be missed."]}, "run_times": {"this_property": ["Our DFT code, r²SCAN single point, 2 runs (56 atoms): 13 s (9 k-points) and 30 s (3×3×3 k-mesh) on 16 vCPUs (AMD EPYC).", "Our DFT code, r²SCAN single point with band energies, 3 runs (56 atoms): from 22 s (9 k-points, bands at 4 k-points) to 35 s (3×3×3 k-mesh, bands at 4 k-points) on 16 vCPUs (AMD EPYC), summing to 90 s.", "Our DFT code, HSE06 single point (56 atoms, 3 k-points): 6.6 min on 32 vCPUs (AMD EPYC).", "Our DFT code, r²SCAN DFPT Γ-point phonons, permittivity and Born charges with their ground state (56 atoms, 2×2×2 k-mesh, further k-points of its own for the field's response): 9.4 min on 16 vCPUs (AMD EPYC).", "pydefect, finite-size charge corrections, 46 runs: 1 to 5 s each on 4 vCPUs (AMD EPYC), summing to 1.8 min.", "Its runs, timed or not, include those on the perfect crystal, and the semilocal search for the defect's structures."]}}